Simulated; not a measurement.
{"formula": "Mg2Ir3P", "space_group": "R-3m", "property": "optical response and colour of a metal", "method": {"name": "r²SCAN", "program": "dft", "known_error": "In our tests on 21 metals, its reflectance near 633 nm missed the measured one by 4 percentage points in the median, but by 19 to 28 in copper, TiN and AuAl₂, and in an earlier test by 38 in VN."}, "notes": ["The spectrum is that of independent particles, without local fields or spin–orbit coupling. The free electrons' damping isn't calculated, but taken as 0.1 eV. The transitions between bands are smeared by 0.1 eV, and their lifetimes, which would smooth peaks and dips, are left out.", "A reflectance is a flat surface's at normal incidence, and the colour is that of its mirror reflection in daylight. They and ε are means over polarisations. The film is free-standing and has that mean ε, and the sunlight is AM1.5G. The sphere is far smaller than the wavelength, and a value for a range is a mean over photon energy. The dip is the lowest clear local minimum from 390 to 750 nm, and its place is only rough.", "The lowest plasmon is taken as the first energy at which ε₁ rises through zero with an ε₂ under 2, or under 5 if that zero is sharp. The strongest peak of energy loss can lie far higher. Over 8 eV ε₁ often grazes zero, so the plasmon can be many eV wide, and another zero could have counted. Its energy hasn't been tested against measurement."], "structure": {"cell": {"a": 5.373, "c": 10.936}, "sites": [["Mg", "6c", 0, 0, 0.375], ["Ir", "9d", 0.5, 0, 0.5], ["P", "3a", 0, 0, 0]], "relaxed_in": "r²SCAN", "starting_structure": "a calculated one from the Alexandria database"}, "values": {"unscreened_plasma_energy_of_free_electrons_eV": 3.39, "least_unscreened_plasma_energy_over_polarisations_eV": 2.83, "polarisation_of_plasmon_and_onset": "along c", "lowest_plasmon_eV": 21.57, "interband_onset_eV": null, "reflectance_percent": {"450 nm": 59, "550 nm": 56, "633 nm": 60, "650 nm": 60}, "permittivity_at_633_nm": {"ε1": -3.3, "ε2": 25}, "dip_in_reflectance": {"wavelength_nm": 530, "reflectance_percent": 55}, "interband_ε2": {"0.5 eV": 75, "0.75 eV": 57, "1 eV": 43, "1.25 eV": 31, "1.5 eV": 34, "2 eV": 25, "3 eV": 15, "5 eV": 5.3}, "plasmonic_quality_−ε1/ε2_at_633_nm": 0.13, "colour_CIELAB": {"L*": 80, "a*": 3, "b*": -2, "C*": 3}, "sunlight_absorbed_by_an_opaque_piece_percent": 39, "daylight_through_a_10_nm_film_percent": 19, "width_of_hyperbolic_range_eV": 0.0, "absorption_of_a_small_sphere_in_water_um2_per_um3": {"400 to 700 nm": 13, "700 to 1350 nm": 4.2}, "mean_interband_ε2_from_800_to_2500_nm": 46}, "ground_state": {"method": "r²SCAN", "program": "dft", "energy_above_hull_meV_per_atom": 24, "magnetic_order": "none"}, "notes_on_the_results": {"notes": ["The free electrons' plasma energy is 3.39 eV (2.8 across c and 4.3 along c). The plasmon is given for light polarised along c, where the crystal conducts best. That polarisation's ε₁ first rises through zero at 1.22 eV, but with an ε₂ of 43 that is too damped to count as a plasmon. The lowest zero that is sharp, or has little loss, is the plasmon at 21.57 eV.", "Up to 8 eV, the mean ε₂ of the transitions between bands has a local peak of 7.1 at 7.1 eV. For light polarised along c, the ε₂ of the transitions between bands is already over 1 at 0.3 eV, the lowest energy that is looked at, so no onset is given. A clear window, in which it stays under 1 just above the plasmon, is looked for only where the plasmon lies under 5 eV.", "At 633 nm, by axis, ε is 1.6 + 24i across c and −13 + 28i along c. Depending on the polarisation, it reflects 56% across c and 68% along c, a contrast of 13 points by the unrounded values.", "Between 0.5 and 5 eV, a small sphere of it in water absorbs with its most prominent peak at 4.96 eV, where its cross-section for each volume is 86 μm² per μm³ and ε is −1.9 + 4.1i for the polarisation that absorbs most. The sphere's plasmon needs ε₁ near −3.5 and a small ε₂.", "From 1.46 eV to 2.07 eV, ε₁ is negative for one polarisation and positive for another, and that is the widest of several such stretches. But to count as hyperbolic it has to be larger in size than ε₂ in both, and no such range is 0.05 eV wide. Within that stretch it comes nearest at 1.60 eV, where ε is 6.6 + 26i across c and −13 + 48i along c."]}, "run_times": {"this_property": ["r²SCAN single point with independent-particle optics (6 atoms, 676 k-points, 44 empty bands, k·p interpolation between the k-points): 20 min on 4 vCPUs (AMD EPYC)."]}}